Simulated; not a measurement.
{"formula": "C7H11NO4", "space_group": "P2_1", "property": "Bader charges", "method": {"name": "r²SCAN+rVV10, with Bader's analysis of the density", "program": "our DFT code", "known_error": "In our tests on over 100 crystals, our DFT code's and VASP's mean charges of an element differed by 0.01 e in the median, and by about 0.3 e at most, in perchlorates, where our DFT code's match a calculation with all the electrons."}, "notes": ["Sites are numbered by element in the order of the structure's list, and are given only where an element's atoms differ by 0.05 e or more.", "A Bader charge is not an oxidation state: in a salt it's usually smaller, and in an alloy it also counts how the atoms share the space.", "Our own script averages the atoms' charges, and gives any maximum of the density on a bond between two like atoms of a non-metal or metalloid to those atoms.", "The remaining notes are on the crystal's structure and ground state.", "In a crystal of molecules, the gap in r²SCAN+rVV10 was typically 35 to 45% narrower than by G₀W₀ in our tests."], "values": {"mean_charges_e": {"C": 0.54, "H": 0.21, "O": -1.21, "N": -1.28}, "charges_of_unlike_sites_e": {"C1": 0.5, "C2": 0.55, "C3": -0.01, "C4": 0.59, "C5": 0.34, "C6": 0.32, "C7": 1.52, "H1": 0.03, "H2": 0.03, "H3": 0.06, "H4": 0.09, "H5": 0.07, "H6": 0.63, "H7": 0.06, "H8": 0.62, "H9": 0.03, "H10": 0.07, "H11": 0.63, "O1": -1.19, "O2": -1.17, "O3": -1.21, "O4": -1.27}, "mean_basin_volumes_Å3": {"C": 6.8, "H": 5.0, "O": 15.9, "N": 10.9}}, "structure": {"cell": {"a": 4.596, "b": 14.447, "c": 5.413, "beta": 98.86}, "sites": [["C", "2a", 0.0196, 0, 0.1119], ["C", "2a", 0.0306, 0.7065, 0.3645], ["C", "2a", 0.0753, 0.4145, 0.0478], ["C", "2a", 0.0972, 0.2396, 0.8982], ["C", "2a", 0.1527, 0.3436, 0.8595], ["C", "2a", 0.1745, 0.9607, 0.3607], ["C", "2a", 0.2002, 0.7922, 0.4717], ["H", "2a", 0.0773, 0.7327, 0.9843], ["H", "2a", 0.1141, 0.8891, 0.8718], ["H", "2a", 0.1215, 1.0006, 0.5195], ["H", "2a", 0.1655, 0.0453, 0.0268], ["H", "2a", 0.1538, 0.195, 0.5306], ["H", "2a", 0.233, 0.6013, 0.534], ["H", "2a", 0.2546, 0.4292, 0.1988], ["H", "2a", 0.3148, 0.585, 0.989], ["H", "2a", 0.3781, 0.3527, 0.8207], ["H", "2a", 0.4133, 0.9601, 0.369], ["H", "2a", 0.4371, 0.219, 0.153], ["O", "2a", 0.2064, 0.6271, 0.3645], ["O", "2a", 0.2308, 0.5521, 0.8378], ["O", "2a", 0.3484, 0.1888, 0.996], ["O", "2a", 0.4249, 0.7947, 0.6296], ["N", "2a", 0.0634, 0.8661, 0.3609]], "relaxed_in": "r²SCAN+rVV10", "starting_structure": "a measured one from the Crystallography Open Database"}, "ground_state": {"method": "r²SCAN+rVV10", "program": "our DFT code", "energy_above_hull_meV_per_atom": 184, "magnetic_order": "none"}, "run_times": {"this_property": ["Our DFT code, r²SCAN+rVV10 single point with Bader charges (46 atoms, 112 k-points): 39 s on 16 vCPUs (Intel Xeon)."]}}